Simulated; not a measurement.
{"material": "amorphous SiO₂/largely crystalline HfO₂ with an oxide layer of 75% Ba and 25% Y", "family": "dipole layers between amorphous silica and largely crystalline hafnia", "design": {"dopant": "Ba", "codopant": "Y", "share": 25}, "added_cations_1e14_per_cm2": {"Ba": 5.44, "Y": 1.81}, "method": "Learned potentials made this structure. NEP89 quenched the two films, and PET-MAD relaxed them, and then, with every mass set to 25 u, melted the middle of the stack at 5000 K, held it at 3200 K for 4.5 ps, cooled it to 1400 K in 9 ps and then to 100 K, and relaxed it. r²SCAN at 500 eV (PAW, Γ point, dipole correction) then relaxed it for up to 12 steps, towards 0.12 eV/Å. Atoms tagged 0 stayed where the potentials put them, and those tagged 2 moved as one body. The undoped stacks' and crystalline oxides' values were calculated beforehand in the DFT code, with the same PAW files. A threshold shift is the vacuum step of a blank, which is the same stack with a layer of HfO₂, less this stack's.", "check_against_measurements": "This method missed its check: for six elements, differences between mean shifts were 0.32 V off, where 0.25 was allowed and predicting no change gives 0.44. That supports a large change's direction, and not its size. The other quantities are unchecked. No measured shift was compared for Ba. Measured with Y alone, in other stacks: −0.14 V for 0.1 nm of its oxide, and −0.22 V for 0.7 nm (Zheng et al., IEEE Transactions on Electron Devices, 2022).", "limits": "There is no silicon channel, gate metal or fixed charge, and the layer was put at the interface by hand. The potentials have no explicit long-range electrostatics. PET-MAD's energies favour large dipoles more than r²SCAN's do, so it probably exaggerates differences between layers. The slab's free faces can set its gap. The melt's height is fixed by an assumed volume for each oxide, which the added thickness mostly repeats.", "note": "This is one small glass. Its step scatters from glass to glass by 0.6 to 1.2 V, depending on the layer, so only the mean of many is a prediction. A state's shares are as the DFT code divides it among the atoms, and another division would give other shares.", "zero_of_the_shifts": "The blank only adds HfO₂ to HfO₂, which should shift nothing, yet its vacuum step lies 0.26 ± 0.05 V from that of the stack with no layer, for an unknown cause. So the zero of these shifts is unsure by about that much, and those from the blank were mostly more negative than the measured ones.", "threshold_shift_of_all_cells_V": {"mean": -1.22, "standard_error": 0.086, "cells": 128, "mean_from_the_stack_with_no_layer": -0.955}, "r2SCAN": {"vacuum_step_hafnia_less_silica_eV": -0.737, "slab_gap_eV": 3.92, "highest_filled_state_shares": {"Si": 0.02, "O": 0.95, "Hf": 0.01, "Y": 0.01, "Ba": 0.03}, "lowest_empty_state_shares": {"Si": 0.0, "O": 0.4, "Hf": 0.6, "Y": 0.0, "Ba": 0.0}, "threshold_shift_V": -0.771, "largest_force_left_eV_per_angstrom": 0.119, "dopants": {"Ba": {"effective_coordination_number": 5.41, "oxygen_bond_angstrom": 2.704, "share_of_its_oxygens_on_Si": 0.78, "share_of_its_oxygens_on_Hf": 0.34}, "Y": {"effective_coordination_number": 4.81, "oxygen_bond_angstrom": 2.23, "share_of_its_oxygens_on_Si": 0.4, "share_of_its_oxygens_on_Hf": 0.6}}, "Si_O_Si_bridges": 40, "oxygens_on_one_Si": 16, "O_O_bonds": 0}, "structure_from_the_learned_potentials": {"cell_angstrom": [10.5, 10.5, 30.0], "elements": "Si O O O O O O Si O Si O O Si O Si Si O O O O O O O Si O Si Si Si O Si O O Si O Si O O O Si Si O O O O O O Si Si O O O O O O Si Si O O O O O Si Si O O O O Si O Si O Si O Hf Hf O Hf Hf Hf O O Hf Hf O O Hf Hf O Hf O O O O O O O Hf O Hf Hf O O O Hf O O O O O O Hf O O Hf O O O Hf O O O Hf O O O Hf O Hf O O O O O O O Hf Hf O Hf Hf O O O O O O O O Y Ba O Ba Ba O O Ba Ba O O Y Ba", "tags": "00010101010100010110011010101001110000010110100111100011001011001011111012222121222122121121212221111221221122111111122222211221112121211221211111111111111111111", "positions_angstrom": [[4.192, 7.309, 6.461], [10.113, 2.678, 7.137], [5.676, 0.878, 5.339], [3.526, 4.294, 11.317], [7.445, 2.252, 6.845], [4.523, 6.526, 12.384], [2.158, 2.069, 6.616], [5.156, 8.074, 12.232], [2.629, 6.923, 6.234], [2.276, 3.398, 18.141], [1.363, 6.406, 8.562], [2.386, 6.703, 10.851], [7.486, 5.762, 8.796], [6.693, 7.176, 8.683], [5.198, 10.013, 6.158], [8.146, 0.312, 9.928], [8.448, 8.192, 6.595], [7.613, 5.34, 10.312], [9.186, 1.097, 19.19], [10.499, 6.681, 6.194], [5.989, 3.708, 5.472], [2.87, 1.966, 11.23], [0.153, 7.91, 10.415], [3.377, 1.341, 7.412], [2.821, 0.115, 14.774], [1.363, 6.176, 6.934], [2.609, 9.275, 13.925], [5.959, 2.256, 6.222], [4.014, 9.052, 12.92], [1.162, 3.162, 7.298], [6.44, 9.789, 7.18], [8.187, 2.488, 11.57], [0.888, 6.53, 10.136], [9.214, 0.281, 11.209], [8.837, 1.728, 7.442], [5.156, 6.067, 6.102], [8.263, 9.516, 8.998], [6.666, 4.734, 7.842], [5.213, 7.354, 9.3], [9.738, 1.903, 11.265], [4.788, 8.552, 5.555], [5.502, 2.674, 11.586], [4.707, 5.927, 9.859], [4.737, 2.256, 7.322], [6.704, 0.558, 10.586], [1.644, 3.34, 8.853], [6.424, 5.077, 6.248], [6.744, 1.623, 11.866], [10.149, 2.744, 14.984], [3.872, 2.971, 13.652], [0.515, 1.477, 10.212], [8.926, 6.031, 8.112], [8.643, 1.626, 9.05], [3.774, 10.405, 6.828], [3.94, 2.928, 12.068], [0.312, 4.549, 12.426], [4.245, 7.67, 8.059], [7.83, 5.786, 5.747], [4.973, 8.397, 10.555], [1.404, 4.589, 6.611], [1.678, 4.874, 13.128], [9.734, 4.281, 15.086], [8.938, 6.659, 6.602], [8.978, 0.225, 6.83], [2.816, 2.892, 16.707], [2.813, 1.052, 8.909], [0.178, 5.3, 10.953], [1.967, 2.108, 9.877], [1.318, 9.292, 12.961], [3.717, 5.844, 11.138], [6.673, 7.988, 12.651], [8.029, 9.513, 7.388], [5.42, 8.712, 16.349], [9.609, 1.516, 24.234], [4.361, 9.35, 23.133], [0.862, 7.91, 24.657], [6.11, 1.514, 24.234], [9.647, 6.718, 20.641], [9.609, 6.766, 24.233], [4.142, 9.506, 21.054], [2.611, 8.233, 22.84], [7.859, 9.352, 23.136], [2.61, 6.762, 24.23], [2.511, 10.409, 19.166], [0.857, 5.47, 24.599], [0.86, 4.099, 23.131], [5.923, 6.571, 20.599], [7.855, 5.472, 24.606], [2.594, 5.202, 20.418], [0.82, 4.24, 20.987], [7.861, 2.664, 24.66], [1.036, 9.379, 21.093], [6.11, 2.985, 22.845], [9.392, 5.302, 19.269], [7.861, 7.914, 24.661], [4.359, 7.911, 24.659], [7.858, 4.102, 23.134], [1.283, 6.842, 20.298], [7.826, 1.524, 17.787], [7.836, 4.962, 17.766], [8.267, 4.606, 15.745], [2.61, 2.982, 22.839], [4.358, 2.661, 24.658], [5.976, 10.2, 20.462], [7.855, 0.223, 24.609], [9.598, 0.263, 22.649], [6.306, 5.277, 19.163], [6.55, 0.249, 18.663], [0.862, 2.661, 24.658], [2.605, 0.258, 22.648], [2.668, 1.156, 20.583], [7.792, 6.88, 21.156], [0.643, 1.53, 20.709], [3.826, 7.599, 16.418], [3.006, 2.926, 19.544], [8.164, 0.078, 16.529], [8.159, 6.863, 17.36], [0.86, 9.349, 23.132], [9.609, 8.237, 22.845], [6.105, 0.262, 22.649], [0.857, 0.22, 24.601], [4.36, 4.1, 23.132], [2.606, 5.508, 22.647], [6.32, 2.939, 18.039], [2.524, 8.04, 14.991], [6.11, 6.763, 24.233], [6.104, 5.511, 22.647], [2.618, 8.456, 19.995], [8.888, 3.253, 17.992], [9.613, 8.444, 19.544], [4.36, 0.22, 24.604], [7.869, 9.821, 21.096], [6.111, 8.236, 22.845], [4.01, 5.765, 15.893], [9.598, 5.512, 22.648], [5.92, 3.239, 20.007], [9.947, 3.094, 19.802], [9.61, 2.987, 22.845], [2.61, 1.513, 24.231], [9.784, 10.254, 20.521], [4.36, 5.469, 24.603], [4.523, 4.415, 21.014], [4.948, 1.521, 20.519], [7.795, 3.316, 20.739], [0.776, 2.832, 18.296], [3.862, 6.872, 20.481], [2.738, 7.948, 18.048], [0.502, 5.093, 15.724], [7.164, 8.767, 17.601], [6.984, 5.009, 12.597], [9.559, 4.948, 13.45], [9.336, 8.394, 12.509], [0.397, 6.868, 17.444], [6.662, 1.016, 13.299], [6.043, 8.298, 19.547], [0.768, 1.011, 16.271], [2.283, 9.428, 10.616], [2.307, 5.019, 18.4], [0.119, 2.941, 12.109], [2.616, 4.404, 15.024], [5.114, 0.973, 15.263]]}, "structure_after_r2SCAN": {"cell_angstrom": [10.5, 10.5, 30.0], "elements": "Si O O O O O O Si O Si O O Si O Si Si O O O O O O O Si O Si Si Si O Si O O Si O Si O O O Si Si O O O O O O Si Si O O O O O O Si Si O O O O O Si Si O O O O Si O Si O Si O Hf Hf O Hf Hf Hf O O Hf Hf O O Hf Hf O Hf O O O O O O O Hf O Hf Hf O O O Hf O O O O O O Hf O O Hf O O O Hf O O O Hf O O O Hf O Hf O O O O O O O Hf Hf O Hf Hf O O O O O O O O Y Ba O Ba Ba O O Ba Ba O O Y Ba", "tags": "00010101010100010110011010101001110000010110100111100011001011001011111012222121222122121121212221111221221122111111122222211221112121211221211111111111111111111", "positions_angstrom": [[4.192, 7.309, 6.461], [10.113, 2.678, 7.137], [5.676, 0.878, 5.339], [3.536, 4.251, 11.18], [7.445, 2.252, 6.845], [4.549, 6.456, 12.339], [2.158, 2.069, 6.616], [5.203, 7.998, 12.204], [2.629, 6.923, 6.234], [2.602, 3.346, 17.764], [1.363, 6.406, 8.562], [2.423, 6.735, 10.829], [7.486, 5.762, 8.796], [6.693, 7.176, 8.683], [5.198, 10.013, 6.158], [8.157, 0.303, 9.938], [8.448, 8.192, 6.595], [7.604, 5.344, 10.314], [9.497, 1.106, 18.83], [10.499, 6.681, 6.194], [5.989, 3.708, 5.472], [2.869, 1.931, 11.213], [0.23, 8.01, 10.398], [3.377, 1.341, 7.412], [2.995, -0.119, 14.868], [1.363, 6.176, 6.934], [2.722, 9.12, 13.924], [5.959, 2.256, 6.222], [4.064, 8.98, 12.867], [1.162, 3.162, 7.298], [6.44, 9.789, 7.18], [8.224, 2.475, 11.576], [0.926, 6.615, 10.111], [9.234, 0.274, 11.205], [8.837, 1.728, 7.442], [5.156, 6.067, 6.102], [8.263, 9.516, 8.998], [6.666, 4.734, 7.842], [5.213, 7.354, 9.3], [9.757, 1.898, 11.205], [4.788, 8.552, 5.555], [5.532, 2.67, 11.5], [4.706, 5.92, 9.81], [4.737, 2.256, 7.322], [6.728, 0.534, 10.626], [1.644, 3.34, 8.853], [6.424, 5.077, 6.248], [6.767, 1.641, 11.872], [10.119, 2.652, 14.666], [3.902, 2.982, 13.546], [0.526, 1.397, 10.164], [8.926, 6.031, 8.112], [8.643, 1.626, 9.05], [3.774, 10.405, 6.828], [3.974, 2.916, 11.964], [0.384, 4.593, 12.264], [4.245, 7.67, 8.059], [7.83, 5.786, 5.747], [5.02, 8.382, 10.556], [1.404, 4.589, 6.611], [1.762, 4.912, 12.952], [9.826, 4.205, 14.841], [8.938, 6.659, 6.602], [8.978, 0.225, 6.83], [3.114, 2.86, 16.315], [2.813, 1.052, 8.909], [0.183, 5.375, 10.841], [1.954, 2.095, 9.866], [1.381, 9.245, 13.04], [3.722, 5.813, 11.084], [6.712, 7.889, 12.641], [8.029, 9.513, 7.388], [5.808, 8.654, 15.993], [10.001, 1.453, 23.803], [4.753, 9.286, 22.702], [1.255, 7.847, 24.226], [6.502, 1.451, 23.803], [10.04, 6.692, 20.263], [10.001, 6.702, 23.802], [4.538, 9.464, 20.627], [3.003, 8.17, 22.409], [8.251, 9.289, 22.705], [3.003, 6.699, 23.799], [2.904, 10.342, 18.732], [1.249, 5.407, 24.168], [1.252, 4.036, 22.7], [6.312, 6.531, 20.204], [8.247, 5.409, 24.175], [2.975, 5.162, 20.01], [1.215, 4.19, 20.568], [8.253, 2.601, 24.229], [1.432, 9.352, 20.669], [6.503, 2.922, 22.413], [9.79, 5.295, 18.887], [8.254, 7.851, 24.229], [4.752, 7.848, 24.228], [8.251, 4.039, 22.703], [1.674, 6.799, 19.908], [8.211, 1.49, 17.352], [8.209, 4.989, 17.436], [8.328, 4.54, 15.433], [3.002, 2.919, 22.408], [4.75, 2.598, 24.227], [6.374, 10.14, 20.017], [8.247, 0.16, 24.177], [9.99, 0.2, 22.218], [6.65, 5.237, 18.748], [6.932, 0.19, 18.203], [1.255, 2.598, 24.227], [2.998, 0.195, 22.217], [3.046, 1.074, 20.166], [8.182, 6.86, 20.752], [1.021, 1.473, 20.28], [4.259, 7.496, 16.105], [3.366, 2.842, 19.12], [8.766, -0.038, 16.236], [8.599, 6.849, 16.923], [1.253, 9.286, 22.701], [10.001, 8.174, 22.414], [6.498, 0.199, 22.217], [1.249, 0.157, 24.17], [4.752, 4.037, 22.7], [2.999, 5.445, 22.216], [6.623, 2.805, 17.667], [2.708, 7.769, 14.852], [6.502, 6.699, 23.802], [6.496, 5.448, 22.216], [3.02, 8.398, 19.631], [9.211, 3.24, 17.615], [10.018, 8.41, 19.125], [4.753, 0.156, 24.173], [8.257, 9.777, 20.66], [6.503, 8.172, 22.414], [4.5, 5.68, 15.528], [9.99, 5.449, 22.216], [6.284, 3.178, 19.609], [10.29, 3.068, 19.426], [10.002, 2.924, 22.414], [3.002, 1.45, 23.8], [10.169, 10.227, 20.099], [4.752, 5.406, 24.172], [4.887, 4.339, 20.586], [5.336, 1.454, 20.091], [8.172, 3.33, 20.347], [1.098, 2.808, 17.911], [4.261, 6.818, 20.146], [3.218, 7.809, 17.74], [0.597, 4.956, 15.544], [7.587, 8.738, 17.186], [7.018, 4.993, 12.67], [9.654, 4.978, 13.289], [9.349, 8.387, 12.515], [0.786, 6.935, 17.068], [6.636, 1.108, 13.329], [6.432, 8.237, 19.128], [0.92, 1.008, 15.938], [2.352, 9.476, 10.671], [2.671, 4.969, 17.979], [0.195, 3.006, 11.886], [2.821, 4.526, 14.809], [5.101, 1.138, 15.373]]}, "run_times": ["melt and quench of 2 cells with the learned potential PET-MAD, 64 runs (161 atoms): 1,936 to 6,638 s each on 4 vCPUs (AMD EPYC, Intel Xeon).", "r²SCAN relaxation, 128 runs (161 atoms): 107 to 960 s each on 16 vCPUs (AMD EPYC, Intel Xeon).", "HSE06 single point, 4 runs (161 atoms): 423 to 945 s each on 16 vCPUs (AMD EPYC, Intel Xeon)."]}